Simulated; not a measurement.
{"material": "amorphous SiO₂/largely crystalline HfO₂ with an oxide layer of 50% La and 50% Na", "family": "dipole layers between amorphous silica and largely crystalline hafnia", "design": {"dopant": "Na", "codopant": "La", "share": 50}, "added_cations_1e14_per_cm2": {"La": 3.63, "Na": 3.63}, "method": "Learned potentials made this structure. NEP89 quenched the two films, and PET-MAD relaxed them, and then, with every mass set to 25 u, melted the middle of the stack at 5000 K, held it at 3200 K for 4.5 ps, cooled it to 1400 K in 9 ps and then to 100 K, and relaxed it. r²SCAN at 500 eV (PAW, Γ point, dipole correction) then relaxed it for up to 12 steps, towards 0.12 eV/Å. Atoms tagged 0 stayed where the potentials put them, and those tagged 2 moved as one body. The undoped stacks' and crystalline oxides' values were calculated beforehand in the DFT code, with the same PAW files. A threshold shift is the vacuum step of a blank, which is the same stack with a layer of HfO₂, less this stack's.", "check_against_measurements": "This method missed its check: for six elements, differences between mean shifts were 0.32 V off, where 0.25 was allowed and predicting no change gives 0.44. That supports a large change's direction, and not its size. The other quantities are unchecked. No measured shift was compared for Na.", "limits": "There is no silicon channel, gate metal or fixed charge, and the layer was put at the interface by hand. The potentials have no explicit long-range electrostatics. PET-MAD's energies favour large dipoles more than r²SCAN's do, so it probably exaggerates differences between layers. The slab's free faces can set its gap. The melt's height is fixed by an assumed volume for each oxide, which the added thickness mostly repeats.", "note": "This is one small glass. Its step scatters from glass to glass by 0.6 to 1.2 V, depending on the layer, so only the mean of many is a prediction. A state's shares are as the DFT code divides it among the atoms, and another division would give other shares.", "zero_of_the_shifts": "The blank only adds HfO₂ to HfO₂, which should shift nothing, yet its vacuum step lies 0.26 ± 0.05 V from that of the stack with no layer, for an unknown cause. So the zero of these shifts is unsure by about that much, and those from the blank were mostly more negative than the measured ones.", "threshold_shift_of_all_cells_V": {"mean": -1.167, "standard_error": 0.083, "cells": 125, "mean_from_the_stack_with_no_layer": -0.897}, "r2SCAN": {"vacuum_step_hafnia_less_silica_eV": -0.348, "slab_gap_eV": 4.153, "highest_filled_state_shares": {"O": 0.96, "Si": 0.0, "Hf": 0.04, "Na": 0.0, "La": 0.0}, "lowest_empty_state_shares": {"O": 0.43, "Si": 0.05, "Hf": 0.25, "Na": 0.07, "La": 0.2}, "threshold_shift_V": -1.27, "largest_force_left_eV_per_angstrom": 0.114, "dopants": {"La": {"effective_coordination_number": 5.41, "oxygen_bond_angstrom": 2.452, "share_of_its_oxygens_on_Si": 0.52, "share_of_its_oxygens_on_Hf": 0.65}, "Na": {"effective_coordination_number": 3.61, "oxygen_bond_angstrom": 2.358, "share_of_its_oxygens_on_Si": 0.64, "share_of_its_oxygens_on_Hf": 0.64}}, "Si_O_Si_bridges": 38, "oxygens_on_one_Si": 20, "O_O_bonds": 0}, "structure_from_the_learned_potentials": {"cell_angstrom": [10.5, 10.5, 29.0], "elements": "O O O O O O Si Si O Si Si O Si Si O O O Si O O O O O Si O Si O O O O O O Si O O Si Si Si O Si O O O O Si O O O Si O O Si Si Si O Si O O O Si O Si O O O Si O O O Si O O O Hf O Hf O O Hf O O O O O Hf Hf O O O O O O Hf O Hf O O O O Hf O O O O O O Hf Hf Hf Hf O O Hf O O O Hf Hf O O O Hf O O O Hf Hf Hf O Hf O O O Hf Hf O O Hf O O O O O Hf Na O O La O Na Na La O Na La O O O O La", "tags": "0100101101011100000011111000011001011101100101010000111000100011111111112112211222121222121121121111222111121211222221222121222221211211121121111111111111111111", "positions_angstrom": [[6.141, 8.973, 7.447], [1.814, 6.255, 15.08], [9.391, 1.949, 9.207], [10.166, 5.298, 6.401], [0.912, 7.67, 9.982], [6.963, 2.756, 8.56], [8.358, 3.19, 9.295], [0.902, 7.689, 15.197], [1.742, 6.793, 5.629], [4.433, 8.781, 10.644], [8.683, 5.002, 7.007], [8.999, 0.352, 11.314], [3.13, 2.263, 12.221], [3.794, 0.368, 18.562], [5.403, 3.307, 6.602], [3.148, 7.397, 7.806], [1.824, 9.548, 8.13], [3.17, 6.574, 6.401], [3.683, 3.306, 8.58], [4.172, 9.455, 9.197], [3.147, 8.622, 11.579], [6.787, 0.986, 12.672], [9.695, 5.849, 10.69], [2.988, 4.091, 9.905], [5.043, 7.304, 10.363], [0.199, 6.823, 6.152], [8.494, 9.266, 6.723], [4.538, 7.1, 5.673], [6.724, 8.22, 5.152], [2.426, 3.023, 10.973], [1.726, 5.103, 9.583], [7.877, 6.436, 6.786], [0.592, 8.653, 8.717], [1.741, 7.388, 19.033], [10.077, 9.801, 9.201], [9.031, 0.417, 9.695], [0.814, 6.121, 10.557], [5.305, 0.389, 12.482], [7.638, 0.006, 8.962], [8.354, 5.119, 11.311], [1.333, 8.399, 13.84], [3.407, 5.007, 6.653], [8.854, 4.558, 8.581], [4.556, 5.336, 14.86], [5.357, 8.448, 6.09], [8.466, 5.241, 12.901], [4.016, 9.436, 6.432], [4.405, 1.466, 11.644], [8.147, 7.855, 5.941], [7.968, 3.675, 6.322], [6.979, 1.038, 6.614], [7.304, 10.127, 7.435], [4.854, 3.79, 14.386], [5.448, 5.788, 10.051], [8.677, 10.063, 13.843], [4.506, 4.257, 7.569], [0.11, 7.644, 7.554], [5.345, 5.358, 8.482], [5.546, 9.593, 11.505], [3.329, 9.028, 7.881], [9.567, 7.525, 5.173], [6.842, 2.643, 6.95], [8.284, 3.55, 10.86], [8.678, 9.557, 18.3], [4.559, 0.086, 13.874], [8.381, 0.77, 12.798], [4.217, 4.895, 10.703], [4.23, 7.837, 16.013], [6.941, 5.691, 10.678], [2.13, 5.245, 16.322], [1.471, 5.974, 12.013], [2.02, 1.392, 12.979], [10.29, 3.595, 23.846], [1.034, 1.59, 19.725], [8.688, 6.653, 18.383], [10.288, 10.286, 22.321], [5.038, 9.167, 22.033], [7.472, 2.4, 18.955], [3.07, 8.232, 17.577], [5.038, 6.445, 21.834], [5.039, 3.916, 22.024], [6.786, 3.596, 23.844], [9.12, 4.07, 17.734], [8.538, 9.171, 22.028], [6.222, 2.364, 17.237], [6.788, 5.034, 22.314], [10.29, 6.402, 23.786], [10.286, 1.152, 23.798], [1.5, 3.259, 18.646], [1.537, 9.166, 22.029], [10.171, 1.372, 18.07], [3.363, 4.966, 20.143], [1.537, 7.693, 23.418], [2.828, 0.52, 19.847], [5.187, 5.385, 19.425], [8.539, 3.92, 22.032], [7.335, 5.362, 15.686], [10.338, 5.259, 20.135], [9.825, 4.256, 15.326], [9.046, 5.86, 16.597], [5.046, 1.194, 21.837], [8.538, 6.448, 21.831], [3.285, 8.842, 23.848], [6.985, 10.127, 20.097], [0.751, 5.379, 17.26], [6.6, 0.224, 17.093], [5.596, 6.31, 16.459], [1.538, 2.446, 23.422], [8.66, 4.051, 19.623], [5.037, 7.695, 23.421], [2.115, 3.689, 15.92], [6.878, 7.906, 16.537], [10.29, 5.032, 22.315], [3.289, 6.399, 23.79], [1.542, 6.443, 21.832], [10.286, 8.843, 23.845], [3.288, 10.28, 22.32], [8.566, 0.804, 19.622], [6.787, 6.402, 23.789], [6.788, 8.844, 23.846], [8.539, 1.2, 21.837], [1.647, 5.379, 19.223], [1.54, 3.913, 22.028], [3.202, 5.824, 17.411], [3.289, 3.593, 23.845], [3.289, 5.032, 22.315], [8.537, 7.698, 23.416], [5.04, 2.448, 23.419], [3.291, 1.151, 23.789], [6.641, 9.076, 18.226], [1.534, 1.193, 21.84], [6.92, 4.935, 20.221], [7.757, 2.32, 15.879], [6.788, 10.286, 22.322], [8.073, 3.702, 14.339], [10.348, 10.366, 20.226], [4.585, 9.432, 18.668], [8.538, 2.448, 23.423], [1.368, 8.434, 16.538], [4.6, 1.694, 18.224], [6.792, 1.153, 23.797], [5.692, 4.48, 17.731], [9.844, 2.566, 20.274], [0.258, 3.104, 16.876], [0.576, 3.253, 13.469], [2.86, 10.387, 17.28], [5.38, 7.083, 18.488], [9.116, 0.209, 16.1], [3.595, 3.343, 13.397], [5.828, 9.469, 15.233], [8.835, 7.634, 13.373], [2.858, 1.242, 15.243], [0.508, 1.557, 15.616], [1.302, 9.873, 12.126], [3.127, 6.924, 13.108], [4.863, 2.722, 15.631], [8.993, 2.184, 13.321], [9.835, 7.319, 15.384], [6.224, 3.702, 13.594], [9.886, 7.895, 19.746]]}, "structure_after_r2SCAN": {"cell_angstrom": [10.5, 10.5, 29.0], "elements": "O O O O O O Si Si O Si Si O Si Si O O O Si O O O O O Si O Si O O O O O O Si O O Si Si Si O Si O O O O Si O O O Si O O Si Si Si O Si O O O Si O Si O O O Si O O O Si O O O Hf O Hf O O Hf O O O O O Hf Hf O O O O O O Hf O Hf O O O O Hf O O O O O O Hf Hf Hf Hf O O Hf O O O Hf Hf O O O Hf O O O Hf Hf Hf O Hf O O O Hf Hf O O Hf O O O O O Hf Na O O La O Na Na La O Na La O O O O La", "tags": "0100101101011100000011111000011001011101100101010000111000100011111111112112211222121222121121121111222111121211222221222121222221211211121121111111111111111111", "positions_angstrom": [[6.141, 8.973, 7.447], [1.709, 6.207, 15.018], [9.391, 1.949, 9.207], [10.166, 5.298, 6.401], [0.899, 7.66, 9.972], [6.963, 2.756, 8.56], [8.357, 3.19, 9.298], [0.805, 7.637, 15.139], [1.742, 6.793, 5.629], [4.416, 8.766, 10.642], [8.683, 5.002, 7.007], [8.992, 0.339, 11.3], [3.078, 2.218, 12.161], [3.693, 0.322, 18.47], [5.403, 3.307, 6.602], [3.148, 7.397, 7.806], [1.824, 9.548, 8.13], [3.17, 6.574, 6.401], [3.683, 3.306, 8.58], [4.172, 9.455, 9.197], [3.122, 8.619, 11.564], [6.755, 0.996, 12.598], [9.684, 5.849, 10.679], [2.965, 4.085, 9.889], [5.019, 7.289, 10.36], [0.199, 6.823, 6.152], [8.494, 9.266, 6.723], [4.538, 7.1, 5.673], [6.724, 8.22, 5.152], [2.383, 2.999, 10.923], [1.71, 5.1, 9.541], [7.877, 6.436, 6.786], [0.592, 8.653, 8.717], [1.648, 7.329, 18.96], [10.077, 9.801, 9.201], [9.031, 0.417, 9.691], [0.807, 6.105, 10.536], [5.276, 0.384, 12.442], [7.638, 0.006, 8.962], [8.34, 5.125, 11.306], [1.211, 8.347, 13.773], [3.407, 5.007, 6.653], [8.854, 4.558, 8.581], [4.496, 5.309, 14.762], [5.357, 8.448, 6.09], [8.442, 5.249, 12.892], [4.016, 9.436, 6.432], [4.354, 1.422, 11.576], [8.147, 7.855, 5.941], [7.968, 3.675, 6.322], [6.979, 1.038, 6.614], [7.304, 10.127, 7.435], [4.808, 3.767, 14.29], [5.428, 5.776, 10.056], [8.608, 10.027, 13.792], [4.506, 4.257, 7.569], [0.11, 7.644, 7.554], [5.345, 5.358, 8.482], [5.533, 9.563, 11.505], [3.329, 9.028, 7.881], [9.567, 7.525, 5.173], [6.842, 2.643, 6.95], [8.277, 3.556, 10.855], [8.585, 9.504, 18.234], [4.534, 0.105, 13.84], [8.341, 0.753, 12.765], [4.196, 4.878, 10.692], [4.123, 7.784, 15.924], [6.92, 5.684, 10.676], [2.031, 5.2, 16.26], [1.484, 5.936, 11.972], [1.971, 1.35, 12.922], [10.189, 3.545, 23.768], [0.938, 1.542, 19.654], [8.579, 6.611, 18.32], [10.188, 10.235, 22.243], [4.938, 9.117, 21.956], [7.379, 2.356, 18.884], [2.984, 8.177, 17.507], [4.937, 6.395, 21.756], [4.938, 3.865, 21.946], [6.686, 3.546, 23.766], [9.032, 4.036, 17.675], [8.438, 9.12, 21.95], [6.146, 2.325, 17.165], [6.688, 4.984, 22.236], [10.19, 6.351, 23.708], [10.186, 1.102, 23.72], [1.408, 3.21, 18.577], [1.437, 9.115, 21.951], [10.077, 1.324, 17.997], [3.263, 4.922, 20.073], [1.437, 7.643, 23.34], [2.738, 0.471, 19.763], [5.085, 5.346, 19.363], [8.439, 3.87, 21.954], [7.245, 5.293, 15.639], [10.241, 5.205, 20.061], [9.748, 4.229, 15.268], [8.951, 5.819, 16.536], [4.946, 1.144, 21.759], [8.438, 6.398, 21.754], [3.185, 8.791, 23.77], [6.89, 10.072, 20.025], [0.66, 5.343, 17.2], [6.53, 0.179, 17.014], [5.507, 6.248, 16.399], [1.438, 2.396, 23.345], [8.555, 4.005, 19.555], [4.937, 7.644, 23.343], [2.021, 3.648, 15.849], [6.782, 7.845, 16.467], [10.19, 4.982, 22.237], [3.188, 6.348, 23.712], [1.442, 6.392, 21.754], [10.186, 8.792, 23.767], [3.188, 10.229, 22.242], [8.467, 0.757, 19.552], [6.687, 6.352, 23.711], [6.688, 8.793, 23.769], [8.439, 1.15, 21.759], [1.55, 5.321, 19.161], [1.44, 3.863, 21.95], [3.12, 5.77, 17.331], [3.189, 3.543, 23.767], [3.189, 4.981, 22.237], [8.437, 7.648, 23.338], [4.939, 2.398, 23.341], [3.19, 1.101, 23.711], [6.552, 9.024, 18.15], [1.434, 1.143, 21.762], [6.819, 4.898, 20.147], [7.692, 2.292, 15.825], [6.688, 10.235, 22.244], [8.007, 3.67, 14.292], [10.253, 10.322, 20.15], [4.497, 9.395, 18.571], [8.438, 2.397, 23.345], [1.285, 8.391, 16.467], [4.492, 1.644, 18.098], [6.692, 1.103, 23.719], [5.605, 4.432, 17.674], [9.743, 2.512, 20.194], [0.156, 3.054, 16.813], [0.524, 3.206, 13.459], [2.75, 10.342, 17.201], [5.257, 7.036, 18.411], [9.052, 0.137, 16.053], [3.545, 3.296, 13.331], [5.749, 9.397, 15.169], [8.912, 7.672, 13.252], [2.805, 1.253, 15.196], [0.429, 1.522, 15.551], [1.262, 9.841, 12.091], [3.101, 6.924, 13.122], [4.821, 2.719, 15.547], [8.956, 2.16, 13.287], [9.737, 7.286, 15.333], [6.175, 3.687, 13.489], [9.792, 7.842, 19.697]]}, "run_times": ["melt and quench of 2 cells with the learned potential PET-MAD, 64 runs (160 atoms): 2,275 to 6,032 s each on 4 vCPUs (AMD EPYC, Intel Xeon).", "r²SCAN relaxation, 125 runs (160 atoms): 146 to 963 s each on 16 vCPUs (AMD EPYC, Intel Xeon).", "HSE06 single point, 4 runs (160 atoms): 442 to 851 s each on 16 vCPUs (AMD EPYC, Intel Xeon)."]}